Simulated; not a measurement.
{"property": "adsorption energy", "adsorbate": "Cr(CO)6", "adsorbate_name": "hexacarbonylchromium", "adsorbate_formula": "C6CrO6", "surface": "bare Ru(0001)", "series": ["Adsorption of Cr(CO)6 on the close-packed faces of bare metals, changing the metal", "Adsorption of Cr(CO)6 on the metals, nitrides and oxides that meet in selective deposition, changing the surface", "Adsorption of Cr(CO)6 on Ru(0001), changing how the surface is ended"], "definition": "The energy of the slab with one adsorbate, less those of the relaxed clean slab and the free adsorbate, so that a negative one means binding. It has no zero-point, thermal or spin–orbit term.", "method": "Plane-wave PAW DFT, with a dipole correction and Gaussian smearing of 0.2 eV, extrapolated to none. r²SCAN+rVV10 relaxed the slabs at a cutoff of 570 eV with a shifted 2×2 mesh, and their energies are single points with a shifted 3×3 mesh. rev-vdW-DF2 and vdW-DF2 each relaxed the lowest structure and its references again, with no search of its own (so a looser form may be lower in it) and with the slab scaled to its own lattice, at 510 eV (570 for vdW-DF2). The free adsorbate is in a box, at Γ with 0.01 eV of smearing, relaxed from a conformer that the learned potential OrbMol chose. The DFT code's cutoffs are the middle of a smooth edge, and its single points have its search for lower electronic states. The slab's runs have no spin, and that with the adsorbate was tested for a magnetic state.", "slab": "The slab was cut from the bulk crystal, with 4 atomic layers. The lowest 2 are held at the bulk's places. Its cell has 64 Ru, and one adsorbate on one side, which is 0.99 per nm².", "search": "The learned potential PET-MAD with D3 and another learned potential proposed poses from 240 starts and 64 further moves. DFT took a few steps in 12 trials, and went on to relax 4. The search was for the whole molecule, and didn't look for its reactions, whose products may lie much lower. Starts were put in contact, so a barrier may lie between the gas and a structure here.", "known_errors": "Against 16 measured energies of NH₃ and small organic molecules on Cu, Ag, Au and Pt, r²SCAN+rVV10 failed our check. It missed them by 0.22 eV on average (31% of their mean), always binding too strongly, and changes between like cases by 0.22 eV (42%). The other methods' errors in the energies were 11% in rev-vdW-DF2, 34% in vdW-DF2 and 55% in RPBE (4 cases). None of those adsorbates had Cr. Against the RPA on its own structures, on Cu, Ru, Mo and TiN, r²SCAN+rVV10 bound molecules more strongly by 0.42 eV on average (44%, in 38 cases), and atoms and radicals by 0.45 eV (12%, in 17). rev-vdW-DF2 did so by 21% and 13%. In 70 random cases, two searches that were at least as thorough as this one differed by over 0.05 eV in five (by up to 1.2 eV, or about 50%), and in a sixth only one of them found a minimum with the molecule whole. So a lower structure is missed in a few per cent or more. In 25 cases, 1.3 to 2 times the area moved the energy by 0.02 eV on average (1%), and 0.19 at most. On ten metallic faces two more held layers moved CO's and O's energies by 0.06 eV on average (2%), and by 0.13 at most.", "adsorption_energy_eV": {"r²SCAN+rVV10": -3.48, "rev-vdW-DF2": -2.99, "vdW-DF2": -0.57}, "agreement": "The 3 functionals agree on the sign. They span 2.91 eV, or 84% of r²SCAN+rVV10's value.", "lower_product_from_another_start": {"about": "So in r²SCAN+rVV10 the whole adsorbate is at best metastable. The barrier to this wasn't calculated and may be high, and other products may lie lower.", "binding": "It is split into C4CrO4 (bonded to the surface's Ru) and 2 × CO (bonded to the surface's Ru). Within the adsorbate 2 Cr–C bonds opened.", "energy_from_the_same_zero_eV": {"r²SCAN+rVV10": -4.29, "rev-vdW-DF2": -3.76, "vdW-DF2": -1.7}}, "log10_of_the_desorption_rate_per_s": {"about": "Only an estimate, which takes the binding energy for the barrier. Its prefactor of 1e16 per second is assumed, and could be off by two or three powers of ten. Each 0.1 eV of error in the energy is about another, and r²SCAN+rVV10 mostly binds too strongly, so the true rate is probably higher, and may lie outside the range. A reaction may come first.", "150 °C": {"r²SCAN+rVV10": -25, "range_over_the_functionals": [-25, 9]}, "300 °C": {"r²SCAN+rVV10": -15, "range_over_the_functionals": [-15, 11]}}, "in_r²SCAN+rVV10": {"geometry": {"about": "A bond here is a distance within 0.4 Å of the sum of two covalent radii, or 0.3 Å with H.", "binding": "Its Cr is bonded to 3 Ru of the surface; 3 of its C are each bonded to 3 Ru of the surface; 3 of its O are each bonded to 1 Ru of the surface.", "bonds_to_the_surface": {"adsorbate Cr (which had bonds to 6 C) to surface Ru": {"ang": [2.77, 2.77, 2.77], "bond_index_ICOBI": [0.17, 0.17, 0.17]}, "adsorbate C (which had bonds to 1 Cr and 1 O) to surface Ru": {"ang": [2.14, 2.14, 2.14, 2.21, 2.21, 2.23, 2.23, 2.23, 2.23], "bond_index_ICOBI": [0.34, 0.34, 0.33, 0.4, 0.39, 0.38, 0.38, 0.38, 0.37]}, "adsorbate O (which had bonds to 1 C) to surface Ru": {"ang": [2.1, 2.1, 2.11], "bond_index_ICOBI": [0.33, 0.33, 0.33]}}, "height_of_its_lowest_C_over_the_outermost_Ru_ang": 1.59, "its_most_changed_bonds_free_and_adsorbed_ang": {"C–O": [[1.142, 1.252], [1.142, 1.251], [1.142, 1.25], [1.142, 1.139]], "Cr–C": [[1.895, 1.984], [1.895, 1.983], [1.895, 1.982], [1.895, 1.892]]}, "largest_move_in_the_slab_but_for_H_ang": {"Ru": 0.21}, "shortest_distance_to_its_periodic_images_ang": 5.65}, "parts_of_the_energy_eV": {"straining_the_slab": 0.76, "straining_the_adsorbate": 3.62, "between_its_periodic_images_without_the_slab": 0.0, "joining_the_two_in_those_shapes": -7.86}, "rVV10's_term_within_the_whole_eV": -1.01, "bader_charges_e": {"net_on_the_adsorbate's_atoms": -1.62, "at_its_closest_bonds_before_and_after": {"adsorbate Cr (which had bonds to 6 C)": [1.27, 1.25], "adsorbate O (which had bonds to 1 C)": [-1.18, -1.13], "adsorbate C (which had bonds to 1 Cr and 1 O)": [0.97, 0.33], "surface Ru": [-0.06, 0.15]}}, "dipole_of_the_free_adsorbate_debye": 0.0, "work_function_clean_and_covered_eV": [5.15, 5.21], "d_band_centre_of_the_clean_site_from_the_fermi_level_eV": {"Ru": -1.59}, "other_relaxed_structures": [{"binding": "3 of its C are each bonded to 3 Ru of the surface; 3 of its O are each bonded to 1 Ru of the surface.", "closest_bonds": ["adsorbate C (which had bonds to 1 Cr and 1 O) to surface Ru, 2.03 Å", "adsorbate C (which had bonds to 1 Cr and 1 O) to surface Ru, 2.03 Å"], "energy_from_the_same_zero_eV": -3.29}], "structure": {"about": "In Å, from the slab's nearest atom, with z along the outward normal.", "cell_ang": [[10.788, 0.0, 0.0], [-5.394, 9.343, 0.0], [0.0, 0.0, 27.0]], "adsorbate": ["Cr 0.00 -3.18 2.47", "C 1.32 -2.42 3.60", "O 2.12 -1.95 4.25", "C 1.56 -4.09 1.64", "O 2.57 -4.67 2.09", "C -1.55 -4.10 1.64", "O -2.56 -4.67 2.09", "C 0.01 -1.38 1.63", "O 0.01 -0.22 2.09", "C 0.00 -4.69 3.61", "O 0.00 -5.61 4.29", "C -1.32 -2.42 3.58", "O -2.13 -1.95 4.23"], "nearest_atoms_of_the_slab": ["Ru 0.00 0.00 0.00", "Ru -2.75 -4.77 0.00", "Ru 2.75 -4.77 0.00", "Ru 0.00 -4.79 0.22", "Ru 1.39 -2.38 0.21", "Ru -1.39 -2.38 0.22", "Ru -1.34 -7.11 0.01", "Ru 2.73 -0.05 0.01", "Ru 1.34 -7.11 0.00", "Ru 4.07 -2.38 0.00", "Ru -2.73 -0.05 0.00", "Ru -4.07 -2.38 0.00", "Ru 4.04 -7.07 -0.02", "Ru 1.35 2.27 -0.01", "Ru 5.39 -4.73 -0.02", "Ru 0.00 -1.66 -2.03", "Ru -1.32 -3.95 -2.03", "Ru 1.32 -3.94 -2.03"]}}, "as_the_other_functionals_relaxed_it": {"rev-vdW-DF2": {"lattice_longer_by_percent": 0.5, "bond_from_its_Cr_to_Ru_ang": 2.77}, "vdW-DF2": {"lattice_longer_by_percent": 3.6, "binding": "2 of its C are each bonded to 2 Ru of the surface; 1 of its C is bonded to 3 Ru of the surface; 3 of its O are each bonded to 1 Ru of the surface.", "bond_from_its_C_to_Ru_ang": 2.13}}, "orbital_levels_from_the_vacuum_eV": {"about": "An empty level within 1.2 eV of the vacuum is left out.", "r²SCAN+rVV10": {"free_adsorbate": {"highest_filled": -6.6, "lowest_empty": -2.26}}}, "runs_below": "They are those on the slab with its adsorbate, and any that ran out of memory. The references' had like inputs, and are left out with their warnings. The first steps were stopped after six on purpose, which the DFT code can call a failure.", "run_times": ["relaxations with a learned potential, and not DFT (77 atoms): 43 s on one shared H100.", "search for poses with the learned potential PET-MAD-S 1.6.0 and D3 (77 atoms): 641 s on 16 vCPUs (AMD EPYC).", "r²SCAN+rVV10 first steps from several poses in the DFT code, 4 runs (77 atoms): 366 to 720 s each on 8 vCPUs (AMD EPYC).", "r²SCAN+rVV10 relaxation, 4 runs (77 atoms): 68 to 696 s each on 8 vCPUs (AMD EPYC).", "r²SCAN+rVV10 single point (77 atoms): 871 s on 16 vCPUs (AMD EPYC).", "r²SCAN+rVV10 single point, 2 runs (77 atoms): 350 s each on 8 vCPUs (AMD EPYC).", "rev-vdW-DF2 relaxation, 2 runs (77 atoms): 286 to 481 s each on 8 vCPUs (Intel Xeon).", "rev-vdW-DF2 single point, 2 runs (77 atoms): 78 to 179 s each on 8 vCPUs (AMD EPYC).", "vdW-DF2 relaxation, 2 runs (77 atoms): 490 to 890 s each on 8 vCPUs (AMD EPYC, Intel Xeon).", "vdW-DF2 single point, 2 runs (77 atoms): 104 to 173 s each on 8 vCPUs (AMD EPYC)."]}